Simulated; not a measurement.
{"property": "hyperfine couplings of a paramagnetic defect, as ESR and ENDOR would see them", "host": "β-Ga₂O₃", "formula": "Ga2O3", "defect": "Ca on a site of Ga next to Fe on a site of Ga", "symbol": "Ca_Ga–Fe_Ga", "charge": 0, "spin_S": "2", "lies_on": "site 2 of Ga's 2 kinds (6 O at a mean 2.00 Å in the crystal) and site 2 of Ga's 2 kinds (6 O at a mean 2.00 Å in the crystal)", "method": "Every coupling is calculated by DFT, and not measured, in the plane-wave PAW program VASP 6.6.1 (a patched build), with the tensors as in Szász, Hornos, Marsman and Gali (Phys. Rev. B 88, 075202). Each is under its method's name: the screened hybrid HSE06; DD-PBE0, an unscreened hybrid with a share of 1/ε∞ = 0.265 of exact exchange (with ε∞ from r²SCAN in our DFT code); the meta-GGA r²SCAN; or the GGA PBEsol. With less exact exchange a trapped carrier tends to spread further. The cell has 170 sites, on r²SCAN's lattice from our DFT code, with the Γ point alone, a cutoff of 405 eV and the PAW files Ca_sv_GW, Fe_pv, Ga_d_GW and O. The starting structure and the spin came from an earlier search over sites, shapes and spins, in r²SCAN and HSE06 in our DFT code. HSE06 relaxed it at that spin, aiming at forces under 0.05 eV/Å. Each method was then made self-consistent at that one structure and spin, from HSE06's orbitals. The contact term includes VASP's perturbative term for the core's polarisation at Fe and O, which VASP finds with a GGA's potential in every method. It leaves out the frozen core's polarisation at Ca and Ga. No zero-field splitting is given, since this method can't give one for spins on heavier atoms or on separate anions. The calculation is scalar-relativistic, with no spin–orbit coupling, and so has no g shift and no orbital term. It has no vibrations either. Nuclear spins, moments and abundances are from EasySpin's table, after Stone (IAEA INDC(NDS)-0658 and 0650).", "lab_check": "For transition-metal guests' own nuclei, the method missed its check against 28 measured couplings: HSE06's median error in a coupling's size was 39%, with 8 within 30%. DD-PBE0's was 39%, r²SCAN's 51% and PBEsol's 48%. Even the 16 d³ and d⁵ ions of V to Fe, which have little orbital moment, were all too small in size in HSE06, by 30 to 57%. The 5 d⁷ and d⁸ ions of Co, Ni and Cu, whose orbital term is left out, were all too large, by 15 to 216%. For nuclei other than transition-metal guests' own, the method passed its check against 73 measured couplings of 45 centres: HSE06's median error in a coupling's size was 7%, with 65 within 30%. DD-PBE0's was 7%, r²SCAN's 10% and PBEsol's 19%. HSE06's median error in 16 measured quadrupole couplings' sizes was 8%, and 58 of 71 centres had the point group of their source's model. Signs weren't checked, and many of the measured values were read from abstracts or from others' tables. Another 8 measured centres have no finished calculation.", "known_error": "In tests in HSE06 on a few centres, the largest coupling of the atom with the most spin changed by up to 7% in a cell twice as large (5 centres, in SiC, AlN, Si₃N₄ and HfO₂), by up to 3% with a higher cutoff and finer grids (9 centres), and by under 1% when relaxed further (10). In the first two of those tests, weaker couplings changed by up to 11% and 6%. All of those were at the Γ point. For five more centres in smaller cells of InGaZnO₄, In₂O₃ and ZnO, three of them at a mean-value point, the higher cutoff and finer grids changed none by over 4%. In narrower gaps the spin reaches further, and the errors are larger: for Se⁺ in Si, in PBEsol, 512 sites on a mesh changed the nearest Si's coupling by about 20%, and a weaker one by over a factor of two. Each PAW file was tested on a few small radicals or free ions, against all-electron X2C in PySCF in the same functional, with the coupling's operator by our own code. Each isotope below has VASP's error in a for the worst test with s-like spin, and for the worst with pure p or d spin, whose a comes from polarisation alone, where there was such a test. Those errors are percentages of the all-electron HSE06 value, and a positive one lies on the side away from zero. With p or d spin, much of r²SCAN's and PBEsol's difference from HSE06 in a is this error in the core's treatment, so b and the atoms' spins compare the functionals more fairly. The field gradients weren't tested in that way. Quadrupole couplings of B, Zn, Ga, Ge and In may be somewhat off. Searching 61 defects again, with three times the random moves, found a lower state at 7 of their 183 stable charges (4%).", "definitions": "Couplings are for H = S·A·I, with the state's whole spin S, and include the sign of the isotope's magnetic moment. The isotropic part a is the contact term. The axial part b is half of the dipolar principal value of largest size, so an axial tensor has a + 2b along its axis and a − b across it. At g = 2, 28.0 MHz splits a line by 1 mT. Vzz is the electric field gradient's principal value of largest size, and η is |Vxx − Vyy|/|Vzz|. In the methods other than HSE06, b and Vzz are from the principal values whose axes lie nearest to HSE06's. An atom's spin is the net spin, in electrons, of all the space that is nearer to it than to any other atom, so a vacancy's is shared among its neighbours. The parts by angular momentum are those within its PAW sphere, which misses much of a diffuse orbital and can take in some of a neighbour's. Places are in Å from the defect's middle. They and the axes are in the Cartesian frame of the primitive cell below. A small v is a vacancy.", "notes": ["Another state, with S = 1, was relaxed too, and in HSE06 lies 0.20 eV above this one.", "Spin lies in the d shell of Fe. Except in high-spin d⁵ and octahedral d³, the missing orbital term can change its couplings by up to a factor of three, or even their sign."], "structure_in_HSE06": {"in_words": "One Ca lies on a 6-fold site of Ga, with 6 O at 2.15 to 2.32 Å. One Fe lies on a 6-fold site of Ga, with 6 O at 1.77 to 2.11 Å. Those two atoms are 3.11 Å apart.", "atoms_as_element_x_y_z_spin": ["Ca 0.00 -1.56 -0.05 0.00", "Fe 0.00 1.56 0.05 3.59", "O 0.41 0.36 -1.19 0.09", "O 0.32 3.00 -1.10 0.03", "O -0.16 2.97 1.38 -0.03", "O -0.12 0.21 1.46 0.03", "O -1.96 1.49 -0.32 0.13", "O 1.99 1.53 0.74 0.10", "O -2.12 -1.54 -0.36 0.00", "O 0.51 -3.32 -1.24 0.00", "O 2.08 -1.52 0.82 0.00", "O -0.10 -3.23 1.51 0.00"]}, "spin_on_all_atoms_by_element": {"HSE06": {"Ca": 0.0, "Fe": 3.59, "Ga": 0.04, "O": 0.38}, "DD-PBE0": {"Ca": 0.0, "Fe": 3.61, "Ga": 0.03, "O": 0.35}, "r²SCAN": {"Ca": 0.0, "Fe": 3.4, "Ga": 0.04, "O": 0.56}, "PBEsol": {"Ca": 0.01, "Fe": 3.16, "Ga": 0.06, "O": 0.78}}, "isotopes": {"⁵⁷Fe": {"I": "1/2", "γ/2π_MHz/T": 1.379, "natural_abundance_percent": 2.119, "tests_on_radicals": {"with pure d spin": {"all_electron_a_in_HSE06_MHz": -40.0, "VASP's_error_percent": {"HSE06": -3, "r²SCAN": 23, "PBEsol": 2}}}}, "⁴³Ca": {"I": "7/2", "γ/2π_MHz/T": -2.869, "Q_barn": -0.0408, "natural_abundance_percent": 0.135, "tests_on_radicals": {"with s-like spin": {"all_electron_a_in_HSE06_MHz": -299, "VASP's_error_percent": {"HSE06": 2, "r²SCAN": 3, "PBEsol": 3}}, "VASP's_error_in_b_in_HSE06_percent": -3}}, "¹⁷O": {"I": "5/2", "γ/2π_MHz/T": -5.774, "Q_barn": -0.0256, "natural_abundance_percent": 0.038, "tests_on_radicals": {"with s-like spin": {"all_electron_a_in_HSE06_MHz": -275, "VASP's_error_percent": {"HSE06": 3, "r²SCAN": 15, "PBEsol": 6}}, "with pure p spin": {"all_electron_a_in_HSE06_MHz": -58.8, "VASP's_error_percent": {"HSE06": 5, "r²SCAN": 69, "PBEsol": 19}}, "VASP's_error_in_b_in_HSE06_percent": 2}}, "⁶⁹Ga": {"I": "3/2", "γ/2π_MHz/T": 10.248, "Q_barn": 0.171, "natural_abundance_percent": 60.108, "tests_on_radicals": {"with s-like spin": {"all_electron_a_in_HSE06_MHz": 1783, "VASP's_error_percent": {"HSE06": -1, "r²SCAN": -3, "PBEsol": 0}}, "with pure p spin": {"all_electron_a_in_HSE06_MHz": -310, "VASP's_error_percent": {"HSE06": 22, "r²SCAN": 31, "PBEsol": 5}}, "VASP's_error_in_b_in_HSE06_percent": -2}}}, "about_the_shells": "No symmetry was imposed on the runs. The approximate point group has those of the crystal's operations that keep the nearby atoms within 0.07 Å (0.2 Å in a flexible network, if its bonds match), and the main spins and their couplings within 15%, in HSE06 or on a mesh if one was run. Spins and tensors are averaged over it, since the supercell and its k-point often have less symmetry than the defect. Where they split like nuclei by more than that, the group found is too low. A shell is the nuclei of one element that lie about as far from the defect's middle and whose principal values match within about 5% of the largest, by symmetry or by chance. Its values are their mean, and its place, neighbours and axis are those of one of them. Only the defect's own atoms, those with the most spin and the most strongly coupled are given, and none that lies nearly as close to the defect's image in the next cell. The values are for one frozen structure, whose spin can be gathered on fewer atoms than ESR finds. A real centre that hops or tunnels between like distortions shows their average, and one on another of the host's sites may differ.", "approximate_point_group": "C1", "shells": [{"nucleus": "⁵⁷Fe", "count": 1, "role": "the defect's own and the one with the most spin in HSE06", "place_Å": "0.00 1.56 0.05", "neighbours": "6 O at 1.77 to 2.11 Å", "spin_on_each_atom": {"HSE06": 3.586, "DD-PBE0": 3.607, "r²SCAN": 3.395, "PBEsol": 3.156}, "spin_in_its_sphere_in_HSE06": {"s": 0.017, "p": 0.024, "d": 3.52}, "isotropic_a_MHz": {"HSE06": -16.4, "DD-PBE0": -16.7, "r²SCAN": -13.4, "PBEsol": -13.7}, "core's_part_of_a_in_HSE06_MHz": -30.9, "axial_b_MHz": {"HSE06": 3.51, "DD-PBE0": 3.49, "r²SCAN": 3.65, "PBEsol": 3.96}, "principal_values_in_HSE06_MHz": [-21.9, -18.0, -9.42], "axis_of_b_in_HSE06": "0.98 0.01 0.20"}, {"nucleus": "⁴³Ca", "count": 1, "role": "the defect's own", "place_Å": "0.00 -1.56 -0.05", "from_the_nearest_atom_with_the_most_spin_Å": 3.11, "neighbours": "6 O at 2.15 to 2.32 Å", "spin_on_each_atom": {"HSE06": 0.002, "DD-PBE0": 0.002, "r²SCAN": 0.003, "PBEsol": 0.006}, "spin_in_its_sphere_in_HSE06": {"s": 0.002, "p": 0.001}, "isotropic_a_MHz": {"HSE06": -1.33, "DD-PBE0": -1.3, "r²SCAN": -1.49, "PBEsol": -1.81}, "axial_b_MHz": {"HSE06": -0.3, "DD-PBE0": -0.29, "r²SCAN": -0.33, "PBEsol": -0.42}, "principal_values_in_HSE06_MHz": [-1.93, -1.1, -0.97], "axis_of_b_in_HSE06": "0.05 1.00 -0.03", "quadrupole_coupling_eQVzz/h_MHz": {"HSE06": -4.09, "DD-PBE0": -4.1, "r²SCAN": -4.05, "PBEsol": -3.81}, "η_in_HSE06": 0.27}, {"nucleus": "¹⁷O", "count": 1, "place_Å": "-1.96 1.49 -0.32", "from_the_nearest_atom_with_the_most_spin_Å": 1.99, "neighbours": "2 Ga at 1.83 to 1.85 Å and 1 Fe at 1.99 Å", "spin_on_each_atom": {"HSE06": 0.127, "DD-PBE0": 0.125, "r²SCAN": 0.144, "PBEsol": 0.161}, "spin_in_its_sphere_in_HSE06": {"s": 0.011, "p": 0.101}, "isotropic_a_MHz": {"HSE06": -23.9, "DD-PBE0": -23.9, "r²SCAN": -26.7, "PBEsol": -25.1}, "core's_part_of_a_in_HSE06_MHz": 3.99, "axial_b_MHz": {"HSE06": -3.12, "DD-PBE0": -3.15, "r²SCAN": -2.91, "PBEsol": -2.32}, "principal_values_in_HSE06_MHz": [-30.1, -22.5, -19.0], "axis_of_b_in_HSE06": "0.98 0.02 0.21", "quadrupole_coupling_eQVzz/h_MHz": {"HSE06": 6.14, "DD-PBE0": 6.14, "r²SCAN": 5.82, "PBEsol": 5.6}, "η_in_HSE06": 0.05}, {"nucleus": "¹⁷O", "count": 1, "place_Å": "1.99 1.53 0.74", "from_the_nearest_atom_with_the_most_spin_Å": 2.11, "neighbours": "3 Ga at 1.85 to 2.09 Å and 1 Fe at 2.11 Å", "spin_on_each_atom": {"HSE06": 0.096, "DD-PBE0": 0.095, "r²SCAN": 0.104, "PBEsol": 0.108}, "spin_in_its_sphere_in_HSE06": {"s": 0.007, "p": 0.08}, "isotropic_a_MHz": {"HSE06": -13.0, "DD-PBE0": -13.1, "r²SCAN": -14.6, "PBEsol": -12.8}, "core's_part_of_a_in_HSE06_MHz": 3.33, "axial_b_MHz": {"HSE06": -4.52, "DD-PBE0": -4.5, "r²SCAN": -4.69, "PBEsol": -4.53}, "principal_values_in_HSE06_MHz": [-22.1, -8.65, -8.34], "axis_of_b_in_HSE06": "0.92 -0.02 0.40", "quadrupole_coupling_eQVzz/h_MHz": {"HSE06": -2.56, "DD-PBE0": -2.55, "r²SCAN": -2.47, "PBEsol": -2.55}, "η_in_HSE06": 0.29}, {"nucleus": "¹⁷O", "count": 1, "place_Å": "0.41 0.36 -1.19", "from_the_nearest_atom_with_the_most_spin_Å": 1.77, "neighbours": "1 Fe at 1.77 Å, 1 Ga at 1.88 Å and 1 Ca at 2.26 Å", "spin_on_each_atom": {"HSE06": 0.093, "DD-PBE0": 0.085, "r²SCAN": 0.149, "PBEsol": 0.213}, "spin_in_its_sphere_in_HSE06": {"s": 0.004, "p": 0.07}, "isotropic_a_MHz": {"HSE06": -8.8, "DD-PBE0": -8.86, "r²SCAN": -10.8, "PBEsol": -7.13}, "core's_part_of_a_in_HSE06_MHz": 3.22, "axial_b_MHz": {"HSE06": 5.81, "DD-PBE0": 5.88, "r²SCAN": 5.11, "PBEsol": 4.96}, "principal_values_in_HSE06_MHz": [-17.2, -12.0, 2.81], "axis_of_b_in_HSE06": "-0.36 0.73 0.59", "quadrupole_coupling_eQVzz/h_MHz": {"HSE06": -6.85, "DD-PBE0": -6.93, "r²SCAN": -6.09, "PBEsol": -5.25}, "η_in_HSE06": 0.31}, {"nucleus": "¹⁷O", "count": 1, "place_Å": "0.32 3.00 -1.10", "from_the_nearest_atom_with_the_most_spin_Å": 1.87, "neighbours": "1 Fe at 1.87 Å and 2 Ga at 1.87 to 1.98 Å", "spin_on_each_atom": {"HSE06": 0.032, "DD-PBE0": 0.028, "r²SCAN": 0.071, "PBEsol": 0.108}, "spin_in_its_sphere_in_HSE06": {"s": 0.003, "p": 0.019}, "isotropic_a_MHz": {"HSE06": -7.62, "DD-PBE0": -7.59, "r²SCAN": -9.66, "PBEsol": -7.75}, "core's_part_of_a_in_HSE06_MHz": 0.94, "axial_b_MHz": {"HSE06": -2.92, "DD-PBE0": -2.9, "r²SCAN": -3.03, "PBEsol": -3.54}, "principal_values_in_HSE06_MHz": [-13.5, -7.25, -2.14], "quadrupole_coupling_eQVzz/h_MHz": {"HSE06": 5.5, "DD-PBE0": 5.54, "r²SCAN": 4.9, "PBEsol": 4.46}, "η_in_HSE06": 0.7}, {"nucleus": "⁶⁹Ga", "count": 1, "place_Å": "-0.12 0.03 -2.96", "from_the_nearest_atom_with_the_most_spin_Å": 3.38, "neighbours": "4 O at 1.82 to 1.88 Å", "spin_on_each_atom": {"HSE06": 0.006, "DD-PBE0": 0.006, "r²SCAN": 0.007, "PBEsol": 0.009}, "spin_in_its_sphere_in_HSE06": {"s": 0.002, "p": 0.003, "d": 0.002}, "isotropic_a_MHz": {"HSE06": 8.97, "DD-PBE0": 9.0, "r²SCAN": 9.01, "PBEsol": 9.15}, "axial_b_MHz": {"HSE06": 0.99, "DD-PBE0": 0.97, "r²SCAN": 1.12, "PBEsol": 1.35}, "principal_values_in_HSE06_MHz": [11.0, 8.06, 7.9], "axis_of_b_in_HSE06": "0.12 0.33 0.94", "quadrupole_coupling_eQVzz/h_MHz": {"HSE06": 22.2, "DD-PBE0": 22.3, "r²SCAN": 21.3, "PBEsol": 21.2}, "η_in_HSE06": 0.53}, {"nucleus": "¹⁷O", "count": 1, "place_Å": "-0.12 0.21 1.46", "from_the_nearest_atom_with_the_most_spin_Å": 1.95, "neighbours": "2 Ga at 1.88 to 2.05 Å, 1 Fe at 1.95 Å and 1 Ca at 2.32 Å", "spin_on_each_atom": {"HSE06": 0.03, "DD-PBE0": 0.028, "r²SCAN": 0.053, "PBEsol": 0.079}, "spin_in_its_sphere_in_HSE06": {"s": 0.003, "p": 0.02}, "isotropic_a_MHz": {"HSE06": -7.23, "DD-PBE0": -7.23, "r²SCAN": -8.66, "PBEsol": -6.96}, "core's_part_of_a_in_HSE06_MHz": 0.92, "axial_b_MHz": {"HSE06": -1.38, "DD-PBE0": -1.36, "r²SCAN": -1.52, "PBEsol": -1.86}, "principal_values_in_HSE06_MHz": [-10.0, -6.87, -4.83], "axis_of_b_in_HSE06": "0.23 0.90 0.37", "quadrupole_coupling_eQVzz/h_MHz": {"HSE06": 5.22, "DD-PBE0": 5.23, "r²SCAN": 4.95, "PBEsol": 4.6}, "η_in_HSE06": 0.84}], "agreement_between_methods": {"about": "Each is against HSE06. The overlap is 1 − Σ|s − s′|/Σ(|s| + |s′|) over all atoms, and is 1 where their spins are the same. The counts and the mean are over the shells above that have a principal value of 5 MHz or more in HSE06, and the mean is of the changes' sizes, in the principal value whose axis lies nearest to that of HSE06's largest. DD-PBE0 has nearly HSE06's share of exact exchange in this host, so their agreement is little test.", "DD-PBE0": {"overlap_of_the_atoms'_spins": 0.99, "shells_with_the_same_sign_of_a": "7 of 7", "same_strongest_shell": true, "mean_change_in_the_largest_principal_value_percent": 0}, "r²SCAN": {"overlap_of_the_atoms'_spins": 0.95, "shells_with_the_same_sign_of_a": "7 of 7", "same_strongest_shell": true, "mean_change_in_the_largest_principal_value_percent": 11}, "PBEsol": {"overlap_of_the_atoms'_spins": 0.89, "shells_with_the_same_sign_of_a": "7 of 7", "same_strongest_shell": true, "mean_change_in_the_largest_principal_value_percent": 7}}, "host_crystal": {"space_group": "C2/m", "primitive_cell_Å": ["0.0000 3.0398 0.0000", "-1.3888 0.0000 5.6410", "6.1283 -1.5199 0.0022"], "supercell_matrix": [[-2, -2, -1], [-4, 1, 0], [1, -1, -2]], "nearest_image_Å": 12.6}, "run_times": ["a rough start in PBEsol or PBEsol+U, an HSE06 relaxation, and the couplings in HSE06 and then in the three other methods, in VASP (170 atoms): 20,807 s on 32 vCPUs (AMD EPYC).", "a rough start in PBEsol or PBEsol+U and an HSE06 relaxation of the other state, in VASP (170 atoms): 7,973 s on 32 vCPUs (Intel Xeon)."]}